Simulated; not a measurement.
{"formula": "BaAg2ZrS4", "space_group": "I222", "property": "Seebeck coefficient against doping and temperature", "of": {"carriers": "holes"}, "method": {"name": "Boltzmann equation at a constant relaxation time, on r²SCAN's bands with spin–orbit coupling and without rVV10", "program": "The DFT code and BoltzTraP2 26.3.1", "known_error": "In our only tests with gaps over 1 eV in r²SCAN, on three oxides and TiCoSb, whose gaps reach 2.2 eV, it fell short of all 14 measured coefficients, typically by a third."}, "notes": ["BoltzTraP2 interpolated the bands from 150 k-points that symmetry leaves distinct, and misses further points near the edges by about 1 meV.", "Each mass is that of one parabolic band with as many holes and the same conductivity or Seebeck coefficient.", "The values without an axis are for grains of all orientations side by side.", "While one sign of carrier conducts, the coefficient depends on how the relaxation time changes with energy, and not on its length. The second set of values has scattering in proportion to the density of states, which in doped crystals missed measurements by more, nearly always falling short, and sometimes had the wrong sign.", "The highest power factor is sought among the dopings of 10¹⁷ to 10²¹ per cm³ that give the coefficient the carriers' own sign, and leave the Fermi level within 0.5 eV of the gap.", "Doping only moves the Fermi level in the static crystal's bands, which is crude at 10²¹ per cm³. Phonon drag and polarons are left out, and whether the crystal can be so doped or so heated isn't calculated.", "The remaining notes are on the crystal's structure and ground state.", "r²SCAN+rVV10 puts Cu's and Ag's filled d levels too high, so such a compound's gap is typically 0.6 to 1.1 eV too narrow, and can close."], "caution": "Some of these results are doubtful; see the notes after them.", "values": {"net_doping_per_cm3": [1e+18, 1e+19, 1e+20, 1e+21], "seebeck_coefficient_microvolt_per_K": {"300 K": [386, 197, 61, null], "600 K": [478, 283, 115, null], "900 K": [527, 337, 157, null]}, "seebeck_coefficient_with_scattering_by_density_of_states_microvolt_per_K": {"300 K": [335, 153, 34, null], "600 K": [424, 231, 72, null], "900 K": [474, 280, 104, null]}, "seebeck_coefficient_by_axis_microvolt_per_K": {"a": {"300 K": [388, 199, 64, null], "600 K": [482, 287, 119, null], "900 K": [530, 343, 163, null]}, "b": {"300 K": [388, 199, 63, null], "600 K": [481, 286, 118, null], "900 K": [533, 341, 161, null]}, "c": {"300 K": [384, 194, 58, null], "600 K": [473, 278, 109, null], "900 K": [520, 330, 150, null]}}, "conductivity_over_relaxation_time_1e18_per_ohm_m_s": {"300 K": [0.064, 0.63, 5.7, null], "600 K": [0.06, 0.6, 5.5, null], "900 K": [0.057, 0.56, 5.3, null]}, "conductivity_over_relaxation_time_by_axis_1e18_per_ohm_m_s": {"a": {"300 K": [0.053, 0.53, 5.0, null], "600 K": [0.051, 0.51, 4.8, null], "900 K": [0.05, 0.49, 4.7, null]}, "b": {"300 K": [0.052, 0.51, 4.8, null], "600 K": [0.05, 0.49, 4.7, null], "900 K": [0.048, 0.47, 4.5, null]}, "c": {"300 K": [0.087, 0.86, 7.4, null], "600 K": [0.08, 0.79, 7.0, null], "900 K": [0.074, 0.72, 6.6, null]}}, "undoped_seebeck_coefficient_microvolt_per_K": {"600 K": 335, "900 K": 302}, "undoped_seebeck_coefficient_with_scattering_by_density_of_states_microvolt_per_K": {"600 K": 827, "900 K": 593}, "undoped_seebeck_coefficient_by_axis_microvolt_per_K": {"a": {"600 K": 83, "900 K": 171}, "b": {"600 K": 505, "900 K": 428}, "c": {"600 K": 442, "900 K": 327}}, "undoped_conductivity_over_relaxation_time_1e18_per_ohm_m_s": {"600 K": 0.00012, "900 K": 0.0077}, "undoped_conductivity_over_relaxation_time_by_axis_1e18_per_ohm_m_s": {"a": {"600 K": 0.00012, "900 K": 0.0076}, "b": {"600 K": 8.9e-05, "900 K": 0.0059}, "c": {"600 K": 0.00015, "900 K": 0.0097}}, "undoped_carriers_of_each_sign_per_cm3": {"600 K": 1400000000000000.0, "900 K": 1e+17}, "fermi_level_below_the_valence_band_top_eV": {"300 K": [-0.05, 0.02, 0.17, null], "600 K": [-0.16, -0.03, 0.15, null], "900 K": [-0.29, -0.11, 0.12, null]}, "conductivity_mass_in_electron_masses": {"300 K": [0.44, 0.45, 0.49, null], "600 K": [0.47, 0.47, 0.51, null], "900 K": [0.5, 0.5, 0.54, null]}, "seebeck_mass_in_electron_masses": {"300 K": [0.43, 0.43, 0.45, null], "600 K": [0.44, 0.44, 0.46, null], "900 K": [0.45, 0.46, 0.47, null]}, "highest_power_factor_over_relaxation_time_1e10_W_per_m_K2_s": {"300 K": 2.7, "600 K": 7.4, "900 K": 13}, "doping_at_that_power_factor_per_cm3": {"300 K": 2e+19, "600 K": 7e+19, "900 K": 1e+20}, "seebeck_coefficient_at_that_power_factor_microvolt_per_K": {"300 K": 137, "600 K": 136, "900 K": 137}, "gap_of_these_bands_eV": 1.09}, "structure": {"cell": {"a": 6.613, "b": 7.245, "c": 8.259}, "sites": [["Ag", "4i", 0, 0, 0.3257], ["Ba", "2b", 0.5, 0, 0], ["Zr", "2d", 0, 0.5, 0], ["S", "8k", 0.1997, 0.3009, 0.1729]], "relaxed_in": "r²SCAN+rVV10", "starting_structure": "a calculated one from the Alexandria database"}, "ground_state": {"method": "r²SCAN+rVV10", "program": "dft", "energy_above_hull_meV_per_atom": 71, "magnetic_order": "none"}, "notes_on_the_results": {"notes": ["The bands have a gap of 1.09 eV, against a gap of 1.10 eV without spin–orbit coupling.", "Within 0.3 eV of their top, the valence bands have maxima at the zone-boundary point k = (0, 0, 1) (one valley). Here k is in the reciprocal axes of the conventional cell. Valleys with a barrier of under 15 meV between them count as one.", "The undoped values hang on the gap, and the coefficient above all on the assumption that electrons and holes have the same relaxation time. At 600 K they hold only for a perfect crystal, since a real one's defects can outnumber so few carriers. At 600 K the coefficient can be tens of μV/K off, since the sums count no state over 18 kT from the Fermi level. At 300 K the gap is too wide for the sums to give them.", "A null Seebeck coefficient at one doping is where the Fermi level would lie over 0.5 eV beyond the gap, which wasn't calculated."]}, "run_times": {"this_property": ["r²SCAN single point, 2 runs (8 atoms): 8 s (4×4×4 k-mesh) and 13 s (192 k-points) on 4 vCPUs (AMD EPYC).", "r²SCAN single point with band energies, 3 runs (8 atoms, 4×4×4 k-mesh): from 10 s (bands at 12 k-points) to 18 s (bands at 70 k-points) on 4 vCPUs (AMD EPYC), summing to 43 s.", "r²SCAN+SOC single point with band energies, 3 runs (8 atoms, 4×4×4 k-mesh): from 8 s (bands at 38 k-points) to 71 s (bands at 97 k-points) on 16 vCPUs, summing to 90 s.", "BoltzTraP2, band interpolation and Boltzmann transport (8 atoms, 12 bands, 150 irreducible k-points): 5 s on 4 vCPUs (AMD EPYC).", "BoltzTraP2, band interpolation and search for valleys (8 atoms, 12 bands, 150 irreducible k-points): 3 s on 4 vCPUs (AMD EPYC).", "Together these used 29 vCPU-minutes."]}}